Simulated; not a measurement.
{"formula": "C12H10BiCl3N2", "space_group": "P-1", "property": "Bader charges", "method": {"name": "r²SCAN+rVV10, with Bader's analysis of the density", "program": "our DFT code", "known_error": "In our tests on over 100 crystals, our DFT code's and VASP's mean charges of an element differed by 0.01 e in the median, and by about 0.3 e at most, in perchlorates, where our DFT code's match a calculation with all the electrons."}, "notes": ["Sites are numbered by element in the order of the structure's list, and are given only where an element's atoms differ by 0.05 e or more.", "A Bader charge is not an oxidation state: in a salt it's usually smaller, and in an alloy it also counts how the atoms share the space.", "Our own script averages the atoms' charges, and gives any maximum of the density on a bond between two like atoms of a non-metal or metalloid to those atoms.", "The values leave out spin–orbit coupling."], "caution": "The crystal's structure or ground state is in some doubt; see the notes after the results.", "structure": {"cell": {"a": 8.786, "b": 9.181, "c": 9.752, "alpha": 75.25, "beta": 64.61, "gamma": 73.96}, "sites": [["N", "2i", 0.1056, 0.1509, 0.2017], ["N", "2i", 0.2573, 0.2231, 0.7334], ["H", "2i", 0.0508, 0.6669, 0.8769], ["H", "2i", 0.1043, 0.5291, 0.1122], ["H", "2i", 0.1533, 0.396, 0.5976], ["H", "2i", 0.27, 0.983, 0.2851], ["H", "2i", 0.3023, 0.5895, 0.5982], ["H", "2i", 0.327, 0.5934, 0.1438], ["H", "2i", 0.3748, 0.0637, 0.8676], ["H", "2i", 0.4367, 0.1603, 0.2824], ["H", "2i", 0.4639, 0.76, 0.1228], ["H", "2i", 0.4762, 0.6626, 0.6869], ["C", "2i", 0.0592, 0.3007, 0.1555], ["C", "2i", 0.1454, 0.4085, 0.1499], ["C", "2i", 0.2398, 0.1046, 0.2444], ["C", "2i", 0.2391, 0.3668, 0.6583], ["C", "2i", 0.2846, 0.3624, 0.1961], ["C", "2i", 0.3228, 0.4737, 0.6589], ["C", "2i", 0.3318, 0.2051, 0.2434], ["C", "2i", 0.3639, 0.1812, 0.8085], ["C", "2i", 0.3689, 0.4783, 0.1954], ["C", "2i", 0.4318, 0.4327, 0.7392], ["C", "2i", 0.4531, 0.2805, 0.8137], ["C", "2i", 0.4858, 0.4519, 0.2579], ["Bi", "2i", 0.0767, 0.0388, 0.7574], ["Cl", "2i", 0.0584, 0.7609, 0.4166], ["Cl", "2i", 0.1979, 0.8308, 0.9813], ["Cl", "2i", 0.3284, 0.8968, 0.5516]], "relaxed_in": "r²SCAN+rVV10", "starting_structure": "a measured one from the Crystallography Open Database"}, "values": {"mean_charges_e": {"N": -1.36, "H": 0.09, "C": 0.16, "Bi": 1.76, "Cl": -0.65}, "charges_of_unlike_sites_e": {"C1": 0.53, "C2": -0.02, "C3": 0.52, "C4": 0.52, "C5": 0.01, "C6": -0.03, "C7": -0.01, "C8": 0.51, "C9": -0.03, "C10": 0.0, "C11": -0.01, "C12": -0.03, "Cl1": -0.63, "Cl2": -0.69, "Cl3": -0.63}, "mean_basin_volumes_Å3": {"N": 14.5, "H": 6.0, "C": 10.6, "Bi": 20.5, "Cl": 32.9}}, "ground_state": {"method": "r²SCAN+rVV10", "program": "our DFT code", "energy_above_hull_meV_per_atom": 211, "magnetic_order": "none"}, "notes_on_the_results": {"notes": ["The remaining notes are on the crystal's structure and ground state.", "Spin–orbit coupling narrows the gap in r²SCAN+rVV10 little, if at all. In our tests on such compounds of Pb, Bi or Po, that gap was typically 20 to 30% narrower than HSE06's, which may itself be too wide."]}, "run_times": {"this_property": ["Our DFT code, r²SCAN+rVV10 single point with Bader charges (56 atoms, 80 k-points): 45 s on 16 vCPUs (AMD EPYC)."]}}